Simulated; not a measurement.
{"reaction": "LaBr → La + Br", "what": "Loss of Br from lanthanum monobromide as a radical, in the gas", "about": "Each species is calculated as one uncharged molecule in vacuum, in its lowest form found, whatever its form in a real solid, liquid or vapour. Molecules are chosen to fill series, and some have never been made.", "series": ["Loss of Br from MBr as a radical, in the gas", "Loss of X from LaX as a radical, in the gas", "Loss of Br from LaBrₙ as a radical, in the gas"], "method": {"program": "The DFT code, in Gaussian basis sets, with all electrons and scalar relativity (X2C).", "structures": "Shapes, conformers and spins were searched with the learned potential OrbMol-v2. The lowest few of each spin were then relaxed in PBE0-D3(BJ), which also gave the harmonic vibrations. That used x2c-TZVPPall on C and H, and the energies' basis on other atoms.", "energies": "Single points on those structures, each with a search for lower electronic states, in x2c-TZVPPall (quadruple zeta from K on) with added diffuse functions, and with no counterpoise correction. Open shells are unrestricted, and so is a singlet where that lowers it. Each species has the spin that is lowest in ωB97M-V, which is the main method. ωB97M(2) is a double hybrid. Its second-order term can fail badly for a partly filled d shell, above all in the first row.", "CCSD(T)": "On restricted Hartree–Fock orbitals, in x2c-TZVPPall, plus MP2's change on going to x2c-QZVPPall with added diffuse functions. Hf to Hg instead have cc-pwCVTZ-PP and cc-pwCVQZ-PP, with core potentials. The valence is correlated, with any shells just under it, and the rest is frozen. It isn't extrapolated to a complete basis.", "thermal_terms": "An ideal gas at 1 bar, of rigid rotors with PBE0-D3(BJ)'s unscaled harmonic vibrations. The entropy of modes under about 100 cm⁻¹ is damped by Grimme's formula. Only one conformer counts, so entropies and free energies of floppy molecules are rough. All the methods share these terms, and the spin–orbit shift.", "charges_and_bond_orders": "Intrinsic charges and spin populations come from the DFT code's own form of intrinsic atomic orbitals, and bond orders are Wiberg–Mayer indices in similar orbitals.", "spin_orbit_coupling": "Only degenerate radicals' first-order lowering is counted, from their PBE0 orbitals, or for a free atom from the DFT code's built-in PBE atom."}, "check_against_measurements": "This reaction counts as unchecked, as the check had too few cases like it. On 30 measured transition metals' bond enthalpies (nearly all to F, Cl or methyl, and none of them to Zr or Hf), ωB97M-V is off by a mean of 18 kJ/mol (4.8%), and passes the marks that were set beforehand.", "check_of_the_search": "Of 139 random reactions that were searched again, with 2.5 times the effort and other random starts, 0 of 263 species and 2 of 32 saddles came out over 4 kJ/mol lower. The largest fall in a barrier was 41 kJ/mol (13%). The reaction enthalpies moved by a mean of 0.1 kJ/mol (0.04%). That leaves out 1 whose repeat hadn't ended.", "doubts": ["La has a degenerate ground state, whose spin–orbit lowering (about 10 kJ/mol to first order) is treated only roughly, and may be missed in part or wholly. Every method shares that error.", "Some of these results are doubtful; see the notes after them."], "products_less_reactants": {"enthalpy_at_298_K_kJ_per_mol": {"ωB97M-V": 429.1, "PBE0-D3(BJ)": 437.9, "r²SCAN-D4": 444.5, "ωB97M(2)": 432.2, "CCSD(T)": 426.7}, "agreement": "The 5 values agree on its sign. They span 18 kJ/mol, or 4% of ωB97M-V's.", "its_parts_kJ_per_mol": {"ωB97M-V electronic energy": 453.9, "spin–orbit shift": -25.8, "PBE0-D3(BJ) zero-point energy": -1.3, "heating to 298 K": 2.4}, "PBE0-D3(BJ)_entropy_at_298_K_J_per_mol_K": 89, "ωB97M-V_Gibbs_energy_at_1_bar_kJ_per_mol": {"298 K": 403, "500 K": 384, "700 K": 365}, "D3(BJ)_dispersion's_part_of_PBE0's_value_kJ_per_mol": 5.2}, "the_broken_bond_in_PBE0-D3(BJ)": {"ligand": "Br", "distances_Å": {"La–Br": 2.67}, "bond_order": 1.24, "relaxed_force_constant_N_per_m": 152, "ligand's_intrinsic_charge_e": -0.29, "ligand's_Bader_charge_e": -0.68, "electronic_energy_to_part_the_unrelaxed_fragments_kJ_per_mol": 460, "their_relaxation_afterwards_kJ_per_mol": {"the rest": 0, "the ligand": 0}}, "ceilings_on_the_rate": {"method": "A rough ceiling, as no path was searched: the equilibrium constant, times the rate at which the two products would rejoin if every collision of hard spheres 5 Å across did so, and at most kT/h. A barrier to rejoining, a change of spin or the need to line up makes the real rate lower, perhaps by powers of ten. It's the forward rate alone, in the high-pressure limit, so a small molecule at a reactor's pressure can be far slower, and a surface far faster. The rates aren't checked against measurements, and an error of 10 kJ/mol changes one 8-fold at 300 °C. The methods share their entropies, whose error can be tenfold too, and isn't in the spread.", "200 °C": {"log10_of_the_rate_per_s": {"ωB97M-V": -33.0, "PBE0-D3(BJ)": -33.9, "r²SCAN-D4": -34.7, "ωB97M(2)": -33.3, "CCSD(T)": -32.7}, "spread_across_methods_in_powers_of_ten": 2.0, "in_ωB97M-V": {"set_by": "the products' parting", "ΔH_kJ_per_mol": 430, "log10_of_the_prefactor_of_exp(−ΔH/RT)_per_s": 14.5}}, "300 °C": {"log10_of_the_rate_per_s": {"ωB97M-V": -24.7, "PBE0-D3(BJ)": -25.5, "r²SCAN-D4": -26.1, "ωB97M(2)": -25.0, "CCSD(T)": -24.5}, "spread_across_methods_in_powers_of_ten": 1.6, "in_ωB97M-V": {"set_by": "the products' parting", "ΔH_kJ_per_mol": 431, "log10_of_the_prefactor_of_exp(−ΔH/RT)_per_s": 14.6}}, "400 °C": {"log10_of_the_rate_per_s": {"ωB97M-V": -18.9, "PBE0-D3(BJ)": -19.6, "r²SCAN-D4": -20.1, "ωB97M(2)": -19.1, "CCSD(T)": -18.7}, "spread_across_methods_in_powers_of_ten": 1.4, "in_ωB97M-V": {"set_by": "the products' parting", "ΔH_kJ_per_mol": 432, "log10_of_the_prefactor_of_exp(−ΔH/RT)_per_s": 14.6}}}, "species": [{"species": "LaBr", "name": "lanthanum monobromide", "formula": "BrLa", "spin": "singlet", "⟨S²⟩_in_ωB97M-V": 0.403, "spins_tried": ["singlet", "triplet"], "electronic_energies_of_other_low_spins_over_this_one_kJ_per_mol": {"triplet": {"ωB97M-V": 12.4, "PBE0-D3(BJ)": -1.9, "r²SCAN-D4": -3.3, "ωB97M(2)": 11.1}}, "starts_relaxed": {"by the learned potential": 18, "by DFT, until clearly higher": 2}, "in_PBE0-D3(BJ)": {"bonds_to_the_centre": [{"ligand": "Br", "count": 1, "distances_Å": {"La–Br": 2.67}, "bond_order": 1.24, "relaxed_force_constant_N_per_m": 152, "ligand's_intrinsic_charge_e": -0.29}], "centre's_charge_e": {"intrinsic": 0.29, "Bader": 0.68}, "centre's_intrinsic_spin_population": 0.0, "dipole_moment_D": 4.2, "highest_filled_level_eV": -4.22, "orbital_gap_eV": 2.42, "zero_point_energy_kJ_per_mol": 1.3, "entropy_at_298_K_J_per_mol_K": 268, "strongest_harmonic_infrared_bands_[cm⁻¹,km/mol]": [[225, 33]], "atoms_Å": "La 0.000 0.000 0.000; Br -2.637 0.048 -0.421"}}, {"species": "La", "name": "lanthanum atom", "formula": "La", "spin": "doublet", "⟨S²⟩_in_ωB97M-V": 0.862, "spins_tried": ["doublet", "quartet"], "electronic_energies_of_other_low_spins_over_this_one_kJ_per_mol": {"quartet": {"ωB97M-V": 28.7, "PBE0-D3(BJ)": 1.3, "r²SCAN-D4": -3.1, "ωB97M(2)": 28.8}}, "in_PBE0-D3(BJ)": {"centre's_intrinsic_spin_population": 1.0, "dipole_moment_D": 0.0, "highest_filled_level_eV": -3.99, "orbital_gap_eV": 2.34, "zero_point_energy_kJ_per_mol": 0.0, "entropy_at_298_K_J_per_mol_K": 182, "atoms_Å": "La 0.000 0.000 0.000"}}, {"species": "Br", "name": "bromine atom", "formula": "Br", "smiles": "[Br]", "spin": "doublet", "⟨S²⟩_in_ωB97M-V": 0.752}], "notes_on_the_results": {"doubts": ["In ωB97M-V, LaBr is a mixture of spins (⟨S²⟩ is 0.40, against 0.00 for a pure singlet), and its energy isn't corrected for that.", "The methods disagree on the spin of LaBr: the triplet is lower in PBE0-D3(BJ) and r²SCAN-D4. Every value is for the singlet.", "In ωB97M-V, La is a mixture of spins (⟨S²⟩ is 0.86, against 0.75 for a pure doublet), and its energy isn't corrected for that.", "The methods disagree on the spin of La: the quartet is lower in r²SCAN-D4. Every value is for the doublet."]}, "run_times": ["search over shapes, conformers and spins, with the learned potential OrbMol-v2 (2 atoms): 11 s on 4 vCPUs (AMD EPYC).", "PBE0-D3(BJ) relaxations and vibrations, in the DFT code, 3 runs (1 to 2 atoms): 7 to 337 s each on 4 vCPUs (AMD EPYC, Intel Xeon).", "single points in four functionals, with PBE0's charges and bond orders, in the DFT code, 5 runs (1 to 2 atoms): 12 to 313 s each on 4 vCPUs (AMD EPYC, Intel Xeon).", "PBE0 single points without and with spin–orbit coupling, in the DFT code, 3 runs (1 to 2 atoms): 3 to 32 s each on 4 vCPUs (AMD EPYC).", "CCSD(T) in a triple-zeta basis, and MP2 in a quadruple-zeta one, in the DFT code (2 atoms): 13 s on 8 vCPUs (AMD EPYC).", "CCSD(T) in a triple-zeta basis, and MP2 in a quadruple-zeta one, in the DFT code, 2 runs (1 atoms): 4 to 52 s each on 4 vCPUs (AMD EPYC).", "PBE0-D3(BJ) single points of the two unrelaxed fragments, in the DFT code (1 atoms): 13 s on 4 vCPUs (AMD EPYC)."]}